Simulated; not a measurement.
{"formula": "Sr3CrSb2O9", "space_group": "P-3m1", "property": "electric field gradients and quadrupole couplings", "method": {"name": "r²SCAN+U (U = 1 eV on Cr)", "program": "dft", "known_error": "In our tests on 74 crystals, none a known magnet or with a U, 83 quadrupole couplings lay typically 10% from the measured ones, but small ones can be far off, and in four salts with nearly degenerate d orbitals Fe's Mössbauer splittings were mostly 1.6 to 3 times too large."}, "notes": ["The gradients are for atoms at rest. Vzz is the tensor's principal value of largest size. A coupling is the size of eQVzz/h, for the isotope's tabulated quadrupole moment Q (Stone, IAEA, INDC(NDS)-0833, 2021). A site's number counts its element's sites in the structure's order.", "Spin–orbit coupling is left out, which can move the gradients at and beside Sb. In our tests it moved some heavy elements' by next to nothing, and Bi's in Bi₂Se₃ by over half.", "The gradients are those of the magnetic state, whose order, uneven filling of the orbitals or slight distortion can give a site a gradient or an asymmetry that the structure's symmetry forbids. Where it makes a site's atoms differ, the largest is given. An NQR line leaves out the hyperfine field of that order, which would split it.", "The remaining notes are on the crystal's structure and ground state.", "r²SCAN+U can choose the wrong magnetic order, or give one to a crystal that really has none."], "caution": "Some of these results are doubtful; see the notes after them.", "values": {"sites": {"Sr1": {"Vzz_1e21_V_per_m2": -1.49, "asymmetry": 0.0, "isotope": "87Sr", "quadrupole_coupling_size_MHz": 11.0, "highest_NQR_line_MHz": 1.83}, "Sr2": {"Vzz_1e21_V_per_m2": 0.94, "asymmetry": 0.0, "isotope": "87Sr", "quadrupole_coupling_size_MHz": 6.96, "highest_NQR_line_MHz": 1.16}, "Cr": {"Vzz_1e21_V_per_m2": -0.7, "asymmetry": 0.0, "isotope": "53Cr", "quadrupole_coupling_size_MHz": 2.53, "highest_NQR_line_MHz": 1.26}, "Sb": {"Vzz_1e21_V_per_m2": -1.42, "asymmetry": 0.0, "Vzz_axis": "along c", "isotope": "121Sb", "quadrupole_coupling_size_MHz": 18.6, "highest_NQR_line_MHz": 5.58}, "O1": {"Vzz_1e21_V_per_m2": 11.9, "asymmetry": 0.02, "isotope": "17O", "quadrupole_coupling_size_MHz": 7.36, "highest_NQR_line_MHz": 2.21}, "O2": {"Vzz_1e21_V_per_m2": 9.31, "asymmetry": 0.0, "isotope": "17O", "quadrupole_coupling_size_MHz": 5.76, "highest_NQR_line_MHz": 1.73}}}, "structure": {"cell": {"a": 5.681, "c": 6.974}, "sites": [["Sr", "1a", 0, 0, 0], ["Sr", "2d", "1/3", "2/3", 0.3426], ["Cr", "1b", 0, 0, 0.5], ["Sb", "2d", "1/3", "2/3", 0.8247], ["O", "3e", 0.5, 0, 0], ["O", "6i", 0.1665, 0.8335, 0.6667]], "relaxed_in": "r²SCAN+U (U = 1 eV on Cr)", "starting_structure": "a calculated one from the Alexandria database"}, "ground_state": {"method": "r²SCAN+U", "program": "dft", "energy_above_hull_meV_per_atom": 93, "magnetic_order": "ferromagnetic"}, "notes_on_the_results": {"notes": ["By Löwdin's projections, Sb's p orbital along the axis of Vzz holds 0.60 electrons, and the two across it 0.59 each on average. These counts move charge from anions to cations, so they compare only between sites with like neighbours, and to about 0.03 electron. In our tests an imbalance of under 0.2 electron followed the gradient poorly.", "At Sr1, Sr2, Cr, O1 and O2, a coarser mesh of k-points may change the gradient by up to a quarter, or by 0.04 × 10²¹ V/m² where it is small.", "The remaining notes are on the crystal's structure and ground state.", "The electrons with a U may settle in several states, and this is the lowest that a search found in this cell.", "The ground state's Fermi level lies about 1.4 eV above a gap of about 0.6 eV, with 1 electron between them for every 15 atoms.", "The crystal comes out as a metal with its U, which suits insulators: a U favours moments, and an order of charges or orbitals that would open a gap can be missed."]}, "run_times": {"this_property": ["r²SCAN+U single point with electric field gradients, 2 runs (15 atoms, spin-polarised): 26 s (525 k-points) and 42 s (972 k-points) on 16 vCPUs (Intel Xeon).", "r²SCAN+U single point (15 atoms, 576 k-points, spin-polarised): 28 s on 16 vCPUs (Intel Xeon).", "Together these used 26 vCPU-minutes."]}}